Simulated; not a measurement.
{"formula": "Ho3ReB7", "space_group": "Cmcm", "property": "electric field gradients and quadrupole couplings", "method": {"name": "r²SCAN", "program": "our DFT code", "known_error": "In our tests on 74 crystals, none a known magnet or with a U, 83 quadrupole couplings lay typically 10% from the measured ones, but small ones can be far off, and in four salts with nearly degenerate d orbitals Fe's Mössbauer splittings were mostly 1.6 to 3 times too large."}, "notes": ["The gradients are for atoms at rest. Vzz is the tensor's principal value of largest size. A coupling is the size of eQVzz/h, for the isotope's tabulated quadrupole moment Q (Stone, IAEA, INDC(NDS)-0833, 2021). A site's number counts its element's sites in the structure's order. The gradients are calculated with harder PAW data than usual, which can change the gradients at elements other than Re by about a tenth.", "Spin–orbit coupling is left out, which can move the gradients at and beside Re. In our tests it moved some heavy elements' by next to nothing, and Bi's in Bi₂Se₃ by over half.", "The gradients are those of the magnetic state, whose order, uneven filling of the orbitals or slight distortion can give a site a gradient or an asymmetry that the structure's symmetry forbids. Where it makes a site's atoms differ, the largest is given. An NQR line leaves out the hyperfine field of that order, which would split it.", "In our tests on five metals of lanthanides with 4f in the core, each relaxed in both codes, our DFT code's and VASP's gradients at atoms other than the lanthanide and Pt differed by up to a quarter, and small ones and their asymmetries by more.", "Any hyperfine field from the 4f moments of Ho is left out.", "The remaining notes are on the crystal's structure and ground state.", "Ho is calculated as trivalent, with its 4f electrons held in the core, so their moment and levels are left out. Its PAW file is pslibrary's, regenerated with an added f projector that was set by agreement with VASP."], "caution": "Some of these results are doubtful; see the notes after them.", "structure": {"cell": {"a": 3.515, "b": 15.692, "c": 9.309}, "sites": [["Ho", "4c", 0, 0.2421, 0.25], ["Ho", "8f", 0, 0.1051, 0.5597], ["Re", "4c", 0, 0.0531, 0.25], ["B", "4c", 0, 0.456, 0.25], ["B", "8f", 0, 0.2727, 0.5342], ["B", "8f", 0, 0.368, 0.6504], ["B", "8f", 0, 0.4797, 0.5955]], "relaxed_in": "r²SCAN", "starting_structure": "a calculated one from the Materials Project"}, "values": {"sites": {"Ho1": {"Vzz_1e21_V_per_m2": null}, "Ho2": {"Vzz_1e21_V_per_m2": null}, "Re": {"Vzz_1e21_V_per_m2": -4.59, "asymmetry": 0.12, "Vzz_axis": "along a", "isotope": "187Re", "quadrupole_coupling_size_MHz": 215, "highest_NQR_line_MHz": 64.4}, "B1": {"Vzz_1e21_V_per_m2": 0.39, "asymmetry": 0.55, "isotope": "11B", "quadrupole_coupling_size_MHz": 0.38, "highest_NQR_line_MHz": 0.199}, "B2": {"Vzz_1e21_V_per_m2": 0.51, "asymmetry": 0.31, "isotope": "11B", "quadrupole_coupling_size_MHz": 0.504, "highest_NQR_line_MHz": 0.256}, "B3": {"Vzz_1e21_V_per_m2": -0.45, "asymmetry": 0.2, "isotope": "11B", "quadrupole_coupling_size_MHz": 0.437, "highest_NQR_line_MHz": 0.22}, "B4": {"Vzz_1e21_V_per_m2": -0.32, "asymmetry": 0.39, "isotope": "11B", "quadrupole_coupling_size_MHz": 0.318, "highest_NQR_line_MHz": 0.163}}}, "ground_state": {"method": "r²SCAN", "program": "our DFT code", "energy_above_hull_meV_per_atom": 0, "magnetic_order_without_4f_moments": "ferromagnetic", "kind_of_order_is_decided_in_this_method": false}, "notes_on_the_results": {"notes": ["In 10²¹ V/m², Vzz comes out as +9.66 (asymmetry 0.41) at Ho1 and −7.19 (asymmetry 0.85) at Ho2. That isn't given as a value, since the 4f electrons are frozen as a round shell, which leaves out their own gradient.", "By Löwdin's projections, Re's d orbitals hold 5.76 electrons, and dxy + dx²−y² − (dxz + dyz)/2 − dz² is +0.12, with z along the axis of Vzz. These counts move charge from anions to cations, so they compare only between sites with like neighbours, and to about 0.03 electron. A positive imbalance makes Vzz more positive, but uneven p orbitals, which aren't counted, often outweigh it.", "At B1, B2, B3 and B4, a coarser mesh of k-points may change the gradient by up to a quarter, or by 0.04 × 10²¹ V/m² where it is small.", "Where the asymmetry is near 1, Vzz's sign and axis say little.", "The remaining notes are on the crystal's structure and ground state.", "The magnetic order is undecided, since the lowest states are too close to rank with confidence. DFT often gives a metal weak moments, outside its 4f shells, that the real one lacks, so this one's may not be real.", "A further run with spin–orbit coupling ended with markedly other moments than the ground state's, which may or may not be the coupling's doing."]}, "run_times": {"this_property": ["Our DFT code, r²SCAN single point with electric field gradients, 2 runs (22 atoms, spin-polarised, 800 eV cutoff): 1.8 min (432 k-points) and 2.3 min (800 k-points) on 16 vCPUs (AMD EPYC).", "Our DFT code, r²SCAN single point (22 atoms, 432 k-points, spin-polarised): 60 s on 16 vCPUs (AMD EPYC).", "Together these used 82 vCPU-minutes."]}}